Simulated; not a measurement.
{"material": "amorphous As₂₃Sb₂₃Se₅₄", "nominal_atomic_percent": {"As": 23.0, "Sb": 23.0, "Se": 54.0}, "how_its_cells_were_made": "A learned potential (a NEP) cooled 6 melts of about 100 atoms (starting temperature 1200 K) at 0.7 K/ps, under 0.3 GPa, and another, PET-MAD, annealed them. VASP, in r²SCAN+rVV10 without spin, then relaxed each glass's atoms and volume at 0 K. The melts were cooled under a load, which was chosen to bring six trial glasses near their measured densities. So fast a quench leaves more disorder than a real glass has, and the composition may really crystallise or unmix.", "cell": "Number 3 of 6. One cell's values scatter about the glass's.", "atoms_in_the_cell": {"As": 23, "Sb": 23, "Se": 54}, "structure": {"method": "A learned potential's quench, last relaxed in r²SCAN+rVV10 by our DFT code.", "cubic_cell_side_angstrom": 14.375, "positions_angstrom": {"As": [[4.88, 7.59, 12.54], [10.36, 12.75, 5.21], [1.61, 12.79, 14.17], [13.38, 7.55, 14.31], [12.78, 5.54, 9.3], [9.85, 1.02, 8.35], [7.49, 0.41, 7.84], [10.92, 11.44, 8.81], [6.67, 2.67, 8.57], [3.37, 0.67, 5.16], [14.22, 1.59, 5.24], [2.59, 11.73, 6.79], [13.53, 12.14, 3.62], [8.35, 4.34, 12.5], [2.04, 14.16, 7.05], [13.78, 7.06, 11.0], [2.77, 10.45, 2.68], [4.7, 13.13, 9.62], [9.72, 3.96, 10.31], [1.57, 11.82, 4.34], [0.84, 10.17, 1.1], [1.8, 6.73, 10.19], [9.1, 11.77, 7.09]], "Sb": [[6.01, 10.47, 11.58], [7.22, 0.03, 13.97], [1.27, 12.29, 11.5], [2.86, 7.92, 3.69], [9.96, 11.65, 0.82], [6.05, 2.38, 3.36], [3.14, 0.56, 13.62], [6.67, 5.93, 3.32], [12.47, 14.23, 11.13], [12.02, 8.54, 5.34], [6.02, 9.39, 5.44], [0.27, 2.44, 8.75], [4.61, 5.5, 6.72], [8.51, 7.9, 0.23], [13.57, 3.21, 3.18], [9.56, 2.83, 1.37], [4.36, 3.89, 13.97], [10.82, 5.64, 2.89], [3.74, 3.88, 10.01], [6.85, 12.96, 3.27], [8.2, 8.44, 8.53], [0.56, 8.66, 7.83], [13.87, 1.85, 14.03]], "Se": [[10.69, 0.58, 6.15], [13.19, 10.01, 2.59], [5.4, 13.17, 1.1], [4.31, 13.06, 12.05], [1.27, 1.51, 12.1], [8.3, 3.37, 4.05], [12.34, 8.57, 7.99], [0.66, 11.28, 8.08], [13.05, 11.76, 11.62], [10.12, 13.48, 10.01], [1.99, 9.81, 11.73], [12.5, 11.77, 5.78], [4.46, 4.48, 3.54], [3.64, 8.56, 6.13], [5.31, 8.23, 2.79], [8.17, 10.79, 2.58], [13.0, 3.42, 10.48], [5.69, 6.1, 14.23], [6.96, 6.47, 5.9], [13.16, 3.15, 6.74], [13.9, 13.73, 0.45], [3.46, 0.65, 8.82], [2.4, 5.07, 11.88], [5.09, 9.62, 13.83], [10.58, 6.16, 10.14], [9.28, 7.7, 2.84], [10.53, 9.38, 14.03], [9.29, 9.52, 6.29], [1.15, 2.73, 1.48], [8.51, 12.23, 13.15], [9.59, 2.34, 13.01], [9.6, 9.98, 10.18], [8.86, 0.3, 1.6], [6.2, 10.0, 8.14], [0.33, 8.67, 5.27], [8.55, 4.11, 8.17], [6.49, 2.87, 0.82], [13.55, 14.35, 8.86], [13.17, 6.58, 2.13], [13.63, 5.62, 12.91], [1.36, 7.87, 0.53], [3.77, 9.78, 10.17], [5.35, 2.78, 11.88], [1.56, 5.25, 8.32], [7.09, 8.05, 11.47], [5.31, 5.82, 9.23], [11.83, 1.56, 2.19], [2.01, 2.69, 5.31], [2.0, 14.01, 3.44], [11.38, 5.98, 5.38], [5.11, 11.9, 4.91], [6.92, 13.95, 10.04], [9.88, 5.86, 13.71], [5.45, 2.98, 6.56]]}}, "density": {"method": "The volume that VASP's r²SCAN+rVV10 gave after the learned potential's quench.", "known_error": "It was about 4% under the measured density in 32 chalcogenide glasses and films.", "g_per_cm3": 4.91}, "thermal_conductivity": {"method": "Calculated by the harmonic theory of Allen and Feldman, in r²SCAN+rVV10 without spin, by our plane-wave PAW DFT code. That relaxed the cell's atoms again at its volume, to 0.003 eV/Å, and found its force constants by perturbation theory, at 300 eV and Γ. They were interpolated to 4×4×4 wavevectors, with the long-ranged forces of the Born charges. A mode's diffusivity sums its couplings to the others by the heat flux, and we gave that sum's delta function a Gaussian's standard deviation of 0.35 meV, which is four spacings of the lower half of the modes. The modes have Bose–Einstein statistics, and the structure is frozen at every temperature. Anharmonicity, the long free paths of sound waves, any electrons' heat and a film's interfaces are left out.", "known_error": "It usually reads low, and it failed its check on changes. For about 35 chalcogenide glasses and films at room temperature, it gave a median of about 0.75 of the measured value, and 0.6 to 1.15 for eight in ten. Most bulk selenides read about 0.7, as did Ge₂Sb₂Te₅, the best-measured film, while one laboratory's films and two Te-rich glasses mostly read high. It followed the changes among bulk Ge–Ga–Se glasses, but among like tellurides it did worse than assuming none. Other temperatures are unchecked, and many such glasses soften or crystallise below 600 K.", "at_300_k_w_per_m_k": 0.168, "along_x_y_and_z_at_300_k_w_per_m_k": [0.165, 0.174, 0.166], "by_temperature_w_per_m_k": {"100 K": 0.152, "150 K": 0.161, "200 K": 0.165, "250 K": 0.167, "300 K": 0.168, "400 K": 0.169, "500 K": 0.17, "600 K": 0.17}}, "dielectric_response": {"method": "Perturbation theory in r²SCAN+rVV10 by our DFT code, on one shifted k-point, with the ions' part from the harmonic modes at Γ. One soft mode can dominate that part in a cell.", "known_error": "These weren't checked against measurements, and defect levels in a quenched cell's gap can inflate them. In 99 chalcogenide cells the electronic constant was a median 6% above that of a method in VASP, and the static one 9%. In this cell, the program warned that the k-points may be too few for this response.", "electronic_dielectric_constant": 9.94, "static_dielectric_constant": 21.2, "mean_born_charges_e": {"As": 1.14, "Sb": 3.04, "Se": -1.78}}, "run_times": ["r²SCAN+rVV10 relaxation, perturbation theory with a field and Allen–Feldman sums in our DFT code (100 atoms): 1,065 s on 16 vCPUs (AMD EPYC)."]}